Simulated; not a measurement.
{"formula": "BiTaO4", "space_group": "Pnna", "property": "core-level shift in X-ray photoemission", "of": {"line": "Ta 4f", "reference": "tantalum, in space group 229"}, "method": {"name": "r²SCAN without spin–orbit coupling, with a core electron taken out of one atom in a supercell of 96 atoms, and the valence electrons relaxed (ΔSCF). Our own script subtracts the reference crystal's result", "program": "VASP 6.6.1, with our DFT code and pydefect 0.10.1 for a charged supercell's images", "known_error": "In our tests on 16 lines of oxides with a gap, 11 shifts were 0.4 to 1.5 eV above the measured ones, by 1.1 on average, and the others, which were Ti's and those of the narrow-gap Bi₂O₂Se, were up to 0.8 below them."}, "notes": ["The hole leaves the supercell charged. The screening part includes a correction of +0.35 eV for its periodic images, with the electrons' permittivity of 5.2 to 5.5 that our DFT code gives in r²SCAN.", "Counted from the valence band's top, as the known error's measurements of such crystals are too, a shift tells as much of that top as of the atom's charge. Counted from the Fermi level, as most spectra are, the line would lie higher by up to that top's real distance from the conduction band. The top is r²SCAN's, whose error differs between kinds of state, so a small shift between two crystals with unlike tops may be the functional's.", "A positive shift is a higher binding energy than the reference's. The initial-state part is from the level's depth in the ground state, and the screening part is positive where the hole is screened less well than in the reference. Satellites, vibrations and surfaces are left out.", "The level's depth is from the crystal's own cell, and the screening part from two runs of the supercell with the same settings, with the hole and without. There the hole's atom is a species of its own, and the others may have softer PAW files.", "The reference was calculated at its measured structure.", "The remaining notes are on the crystal's structure and ground state.", "With spin–orbit coupling a gap in r²SCAN is usually too narrow, so it needn't be nearer the real one than the gap without."], "values": {"binding_energy_from_the_valence_band_top_eV": 23.52, "binding_energy_shift_eV": 1.92, "initial_state_part_eV": 0.21, "screening_part_eV": 1.71, "counted_from": "the valence band's top", "reference_counted_from": "the Fermi level"}, "structure": {"cell": {"a": 5.66, "b": 11.801, "c": 4.985}, "sites": [["Bi", "4c", 0.25, 0, 0.2209], ["Ta", "4d", 0.6361, 0.25, 0.25], ["O", "8e", 0.0849, 0.0977, 0.9123], ["O", "8e", 0.1435, 0.6959, 0.0058]], "relaxed_in": "r²SCAN", "starting_structure": "a measured one from the Crystallography Open Database"}, "ground_state": {"method": "r²SCAN", "program": "our DFT code", "energy_above_hull_meV_per_atom": 0, "magnetic_order": "none"}, "notes_on_the_results": {"notes": ["The remaining notes are on the crystal's structure and ground state.", "Without spin–orbit coupling, a wide gap in r²SCAN of an oxide of Bi is typically within about 10% of the measured edge of absorption."]}, "run_times": {"this_property": ["Our DFT code, r²SCAN DFPT permittivity and Born charges with their ground state (24 atoms, 24 k-points, 24-point k-mesh for the density and further k-points of its own for the field's response): 31 s on 16 vCPUs (AMD EPYC).", "pydefect, image-charge correction: 1 s on 4 vCPUs (Intel Xeon).", "Its runs, timed or not, include those on its reference."]}}